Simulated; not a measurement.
{"formula": "BaGeTeO6", "space_group": "P312", "property": "Bader charges", "method": {"name": "r²SCAN, with Bader's analysis of the density", "program": "our DFT code", "known_error": "In our tests on over 100 crystals, our DFT code's and VASP's mean charges of an element differed by 0.01 e in the median, and by about 0.3 e at most, in perchlorates, where our DFT code's match a calculation with all the electrons."}, "notes": ["A Bader charge is not an oxidation state: in a salt it's usually smaller, and in an alloy it also counts how the atoms share the space.", "Our own script averages the atoms' charges, and gives any maximum of the density on a bond between two like atoms of a non-metal or metalloid to those atoms.", "The values leave out spin–orbit coupling.", "The remaining notes are on the crystal's structure and ground state.", "The gap in r²SCAN is typically 20 to 30% too narrow, by our tests."], "values": {"mean_charges_e": {"Ba": 1.71, "Ge": 2.53, "Te": 3.41, "O": -1.27}, "mean_basin_volumes_Å3": {"Ba": 25.9, "Ge": 6.2, "Te": 8.7, "O": 15.2}}, "structure": {"cell": {"a": 5.11, "c": 5.848}, "sites": [["Ba", "1a", 0, 0, 0], ["Ge", "1d", "1/3", "2/3", 0.5], ["Te", "1f", "2/3", "1/3", 0.5], ["O", "6l", 0.0039, 0.3885, 0.6856]], "relaxed_in": "r²SCAN", "starting_structure": "a calculated one, made by putting other elements into a structure from the Materials Project or the Crystallography Open Database and relaxing it with the learned potential PET-OMat"}, "ground_state": {"method": "r²SCAN", "program": "our DFT code", "energy_above_hull_meV_per_atom": 0, "magnetic_order": "none"}, "run_times": {"this_property": ["Our DFT code, r²SCAN single point with Bader charges (9 atoms, 448 k-points): 20 s on 4 vCPUs (AMD EPYC)."]}}